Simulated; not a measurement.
{"formula": "LaBi3Fe4O12", "space_group": "Pm", "property": "refractive index and optical absorption", "method": {"name": "r²SCAN+U by independent particles, moved to HSE06's gap, without excitons, local fields, phonons or spin–orbit coupling", "program": "dft", "known_error": "We have no test on magnets, and in our tests on 54 other crystals with direct gaps over 1.2 eV, it missed the refractive index measured below the gap by 3% on average."}, "notes": ["In a magnet one shift for all transitions is crude, and those within an ion's own shell, which colour many such crystals, are missing. If p, d or f levels of Bi form a band edge, spin–orbit coupling mixes them, which can brighten a weak or forbidden transition, though not one that parity forbids. r²SCAN+U misplaces the f levels of La, so the transitions from or to them are unreliable.", "Spin–orbit coupling, which is left out, narrows the band gap by an estimated 0.17 eV, and may move the onsets by as much.", "The onsets share the error of HSE06's gap. In our tests on 44 magnetic insulators of 3d metals, HSE06 missed the measured gap, mostly an edge of absorption, by 0.7 eV on average, and was usually too wide.", "Coordinates of k are in the reciprocal axes of the conventional cell.", "The remaining notes are on the crystal's structure and ground state.", "In our tests on oxides, the gap in r²SCAN with a U missed measured ones by 0.5 eV on average, and was about as often too wide as too narrow.", "With spin–orbit coupling a gap in r²SCAN+U is usually too narrow, so it needn't be nearer the real one than the gap without.", "r²SCAN+U can choose the wrong magnetic order, or give one to a crystal that really has none."], "structure": {"cell": {"a": 5.462, "b": 7.84, "c": 5.645, "beta": 90.47}, "sites": [["La", "1a", 0.002, 0, 0.0025], ["Bi", "1a", 0.4848, 0, 0.5056], ["Bi", "1b", 0.497, 0.5, 0.4111], ["Bi", "1b", 0.9826, 0.5, 0.9114], ["Fe", "2c", 0.4894, 0.2508, 0.958], ["Fe", "2c", 0.9915, 0.2519, 0.4595], ["O", "1a", 0.5651, 0, 0.9354], ["O", "1a", 0.896, 0, 0.4377], ["O", "1b", 0.0846, 0.5, 0.482], ["O", "1b", 0.3946, 0.5, 0.993], ["O", "2c", 0.1894, 0.2124, 0.7561], ["O", "2c", 0.2898, 0.2017, 0.2574], ["O", "2c", 0.6885, 0.2947, 0.66], ["O", "2c", 0.7933, 0.2954, 0.1582]], "relaxed_in": "r²SCAN+U (U = 2.5 eV on Fe)", "starting_structure": "a calculated one from the Materials Project"}, "values": {"refractive_index_at_long_wavelengths": 2.5, "electronic_permittivity": 6.24, "refractive_index_at_589_nm": 2.64, "refractive_index_at_589_nm_by_polarisation": {"along b": 2.63, "at 24° from c": 2.63, "at 25° from a": 2.66}, "birefringence_at_long_wavelengths": 0.034, "birefringence_at_589_nm": 0.039, "abbe_number": 13, "onset_of_direct_absorption_at_1_per_μm_eV": 3.32, "onset_above_band_gap_eV": 0.21, "onset_of_direct_absorption_at_10_per_μm_eV": 3.45, "direct_absorption_at_589_nm_per_μm": 0, "efficiency_of_an_ideal_solar_cell_0.5_μm_thick_by_direct_absorption_percent": 2.1}, "ground_state": {"method": "r²SCAN+U", "program": "dft", "energy_above_hull_meV_per_atom": 21, "magnetic_order": "antiferromagnetic"}, "notes_on_the_results": {"notes": ["Every transition is moved up by 0.80 eV, which makes the least direct gap 3.25 eV, as in HSE06. The band gap in HSE06 is 3.10 eV, and without phonons nothing is absorbed between the two.", "The transition across r²SCAN+U's least direct gap, at the zone-boundary point k = (0.5, 0.5, 0), is weak: its Kane energy 2|p|²/m is 0.18 eV, as a mean over polarisations. The first transition at that point whose mean Kane energy is 1 eV or more lies 1.60 eV higher.", "The polarisations' onsets lie close together: their spread, from where one reaches 1 per μm to where all do, is 0.07 eV.", "Up to 10 eV, the mean ε₂, smoothed by 0.1 eV, has peaks of 3.6 at 3.7 eV and 10 at 5.3 eV.", "Sunlight (AM1.5G) offers 1.3 mA/cm² above the band gap of 3.10 eV, of which a film 500 nm thick on a mirror, with no reflection at its front, absorbs 0.8 by direct transitions. With only the radiative loss of a perfect absorber with that gap, a film's efficiency would be 2.1%."]}, "run_times": {"this_property": ["HSE06 single point with band energies (20 atoms, 36 k-points, bands at 10 k-points, spin-polarised): 97 s on 16 vCPUs (AMD EPYC).", "r²SCAN+U single point with independent-particle optics (20 atoms, 150 k-points, 75-point k-mesh for the optics, 183 bands, k·p interpolation between the k-points, spin-polarised): 2.1 min on 16 vCPUs (AMD EPYC).", "r²SCAN+U single point with independent-particle optics (20 atoms, 150 k-points, 1 k-point for the optics, 60 empty bands, spin-polarised): 2.1 min on 16 vCPUs (AMD EPYC).", "Together these used 93 vCPU-minutes."]}}